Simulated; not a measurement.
{"title": "Hydrogen abstraction by a radical, on α-cristobalite SiO₂(101) with 4.9 single silanols per nm²: first SiH₂(NEt₂)₂ binds at O–H and loses NEt₂ as HNEt₂; and in this step the radical NH₂ takes a hydrogen from the grafted group's central atom", "sort": "hydrogen abstraction by a radical", "process": "Steps of this sort occur in a plasma's half-cycle of atomic layer deposition. These molecules and this surface are one of many combinations that were calculated for comparison, and need not be a working process.", "equation": "O–SiH₂(NEt₂)* + NH₂ → O–SiH(NEt₂)* + NH₃", "notation": "A star marks what is bound to the surface. The atoms before a grafted atom count the surface's hydrogens that its ligands have taken, and it may be bonded to more. NEt₂ is diethylamido.", "surface": "α-cristobalite SiO₂(101) with 4.9 single silanols per nm², carrying the product of O–H* + SiH₂(NEt₂)₂ → O–SiH₂(NEt₂)* + HNEt₂. Its Si atom is bonded to one O of the face's own", "molecules": ["SiH₂(NEt₂)₂, bis(diethylamino)silane (BDEAS)", "NH₂, amino radical"], "series": [{"series": "on several surfaces: first SiH₂(NEt₂)₂ binds at X–H and loses NEt₂ as HNEt₂; and in this step the radical NH₂ takes a hydrogen from the grafted group's central atom", "what_changes": "the surface", "here": "α-cristobalite SiO₂(101) with 4.9 single silanols per nm²"}, {"series": "on α-cristobalite SiO₂(101) with 4.9 single silanols per nm²: first SiH₂(NEt₂)₂ binds at O–H and loses NEt₂ as HNEt₂; and in this step the radical R takes a hydrogen from the grafted group's central atom", "what_changes": "the radical R", "here": "NH₂"}], "method": {"slab": "The slab was cut from the bulk crystal, with two sheets of tetrahedra. Its lowest layers are held at the bulk's places, and their cut bonds are capped with H. Its top was annealed with the learned potential PET-MAD-S 1.6, and r²SCAN+rVV10 then chose among several forms. The cell has r²SCAN+rVV10's own lattice constants. For this record DFT relaxed all but the 40 held atoms of the slab's 129 (Si₃₃C₄H₂₇NO₆₄), in a periodic cell of 12.86 by 12.86 Å at 99° (1.63 nm²) that is 25 Å high. Any DFT that went into making the slab beforehand, as for its lattice constants, was done in our DFT code, another plane-wave PAW code.", "dft": "Plane-wave PAW DFT in VASP 6.6.1, with a cutoff of 500 eV, the Γ point alone, Gaussian smearing of 0.01 eV and a dipole correction. Each gas is one molecule in a box, at the same cutoff. The PAW datasets are VASP's C_GW_new, H_GW, N_GW_new, O_GW_new and Si, whose projectors are applied in real space on slabs. Structures were converged on r²SCAN+rVV10's own forces, to 0.03 eV/Å unless a doubt says otherwise, by our optimiser, in which a learned potential only chooses the next point. Each energy is then a single point from a fresh start, with its total moment held at a whole number. Where a closed shell on a slab had orbitals that polarise easily, or a narrow gap, a start with opposed moments was tried too, and a triplet if that won, if the gap was narrow or, in r²SCAN+rVV10, if one atom had filled and empty levels close together. A molecule with a small gap was tried at other total moments. Other methods began from r²SCAN+rVV10's moments, and on a slab kept an open shell's total. The lowest state is given, and that search can miss a lower one. The values in HSE06-D3(BJ), rev-vdW-DF2 and RPBE are such single points on r²SCAN+rVV10's structures, and not those methods' own minima or saddles. RPBE has no dispersion term, so can put a state that dispersion binds, as it does a large adsorbed molecule, far too high. Short launches in RPBE start each run, seed its spins, and print the charges of r²SCAN+rVV10's orbitals, which they then hold still. Their energies and forces, of which VASP can warn, aren't used.", "search": "The radical was set down by rule at the 2 most open sites, and the path was sought in DFT from there, with no wider search. Each saddle has a negative curvature in DFT, and was followed down on both sides. Another path, or another reaction altogether, may exist.", "clusters": "A value “on a cluster” is the slab's in HSE06-D3(BJ), plus the named method's less HSE06-D3(BJ)'s on H7N2OSi, which is cut from each structure around the reacting atoms, with H on its 3 cut bonds. A gas is its own cluster. Those runs are PySCF's, all-electron and scalar-relativistic (X2C), with density fitting and no counterpoise correction. The functionals are in x2c-TZVPPall with added diffuse functions, and the VV10 and rVV10 terms are evaluated on densities that were converged without them. CCSD(T) is on restricted Hartree–Fock orbitals in x2c-TZVPPall, with a frozen core, and without the empty natural orbitals that MP2 and HSE06 hardly fill. MP2 adds those orbitals and the step to x2c-QZVPPall with diffuse functions, without extrapolating. Whatever the cluster leaves out, such as most of a molecule's binding by dispersion, stays the hybrid's. As a test of the cut, the change from r²SCAN+rVV10 to HSE06-D3(BJ) in the reaction energy differs by 0.02 eV between cluster and slab, or 2% of that value. In six other cases, ωB97M-V's values on a cluster lay a mean 0.07 eV (6%) from its values on the whole slab in our DFT code, mostly binding more, and 0.19 eV (25%) for one adsorption.", "zero_point_terms": "They are harmonic, from the vibrations of 8 atoms at and around the reacting bonds, with all the others held. Each is for r²SCAN+rVV10's own states, and needn't suit a method whose value is between others. DFT's are from central differences of 0.03 Å, which soften the turning of an X–H, so that a free H₂'s or HF's reads up to about 200i cm⁻¹. "}, "known_errors": ["This sort of step hasn't been checked against measurements. Where 17 of our saddles' energies from the gas were set against experiments, mostly for small molecules on silicon and metals, r²SCAN+rVV10 was off by 0.38 eV on average (70% of their mean size), and too low in 16. On the same structures the error was 0.30 eV (55%) in rev-vdW-DF2, 0.28 eV (51%) in RPBE. These checks, and any counts of repeated searches, are from calculations in our DFT code, another code. On our DFT code's structures for 81 cases, VASP's barriers and energies differed from that code's by a mean 0.016 eV in r²SCAN+rVV10 (1.4% of their mean size), by 0.009 eV or less in HSE06-D3(BJ) and RPBE (under 1%), and by 0.031 eV in rev-vdW-DF2 (3%). In the 38 quickest of 64 cases that were repeated whole, r²SCAN+rVV10's values differed by a median 0.013 eV (1%). But three of those searches ended with another path or site, and had values up to fourfold, or 1.5 eV, apart.", "In our DFT code, a finer k-mesh moved barriers and reaction energies by under 0.01 eV on average (under 1%), and by 0.17 eV at most.", "Energies are electronic ones, extrapolated to no smearing, with no zero-point, thermal or entropy terms and no spin–orbit coupling. They hold for this slab and coverage, and the slab's size wasn't varied for this case."], "doubts": ["Some of these results are doubtful; see the notes after them."], "reacting_bonds": {"site_and_mechanism": "from a SiH₂ bonded to one N and one O", "bonds_to_form": ["N130–H113"], "bonds_to_break": ["Si112–H113"]}, "outcome": "One saddle was found on the path. The path's largest rise is from the path's end to the products apart.", "values": [{"quantity": "barrier", "definition": "The energy of the saddle less that of the path's start.", "eV": {"r²SCAN+rVV10": 0.08, "CCSD(T) on a cluster": 0.29, "HSE06-D3(BJ)": 0.1, "rev-vdW-DF2": -0.05, "RPBE": 0.03, "ωB97M-V on a cluster": 0.25}, "agreement": "The slab's 3 methods with dispersion disagree on the sign, and span 0.15 eV.", "zero_point_term_to_add_eV": {"r²SCAN+rVV10": -0.03}}, {"quantity": "saddle's energy from the gas", "definition": "The energy of the saddle less that of the reactants apart. It's negative where the saddle lies below the gas's level.", "eV": {"r²SCAN+rVV10": -0.31, "CCSD(T) on a cluster": -0.06, "HSE06-D3(BJ)": -0.29, "rev-vdW-DF2": -0.43, "RPBE": -0.08, "ωB97M-V on a cluster": -0.14}, "agreement": "The slab's 3 methods with dispersion agree on the sign, and span 0.14 eV, or 45% of r²SCAN+rVV10's value. RPBE, without dispersion, has the same sign as r²SCAN+rVV10.", "zero_point_term_to_add_eV": {"r²SCAN+rVV10": 0.06}}, {"quantity": "reverse barrier", "definition": "The energy of the saddle less that of the path's end.", "eV": {"r²SCAN+rVV10": 0.99, "CCSD(T) on a cluster": 1.13, "HSE06-D3(BJ)": 1.08, "rev-vdW-DF2": 1.01, "RPBE": 0.99, "ωB97M-V on a cluster": 1.09}, "agreement": "The slab's 3 methods with dispersion span 0.09 eV, or 9% of r²SCAN+rVV10's value.", "zero_point_term_to_add_eV": {"r²SCAN+rVV10": -0.19}}, {"quantity": "largest rise", "definition": "Each method's own largest rise from one state to a later one, between the reactants and the products, among the states that it calculated. In r²SCAN+rVV10 it's from the path's end to the products apart.", "eV": {"r²SCAN+rVV10": 0.56, "CCSD(T) on a cluster": 0.53, "HSE06-D3(BJ)": 0.55, "rev-vdW-DF2": 0.53, "RPBE": 0.21, "ωB97M-V on a cluster": 0.53}, "agreement": "The slab's 3 methods with dispersion span 0.03 eV, or 5% of r²SCAN+rVV10's value.", "zero_point_term_to_add_eV": {"r²SCAN+rVV10": -0.1}}, {"quantity": "adsorption energy", "definition": "The energy of the path's start less that of the reactants apart. It's negative where the gas binds, before it reacts. That state is only where the aimed path led, and no other place was searched.", "eV": {"r²SCAN+rVV10": -0.39, "CCSD(T) on a cluster": -0.35, "HSE06-D3(BJ)": -0.39, "rev-vdW-DF2": -0.38, "RPBE": -0.11, "ωB97M-V on a cluster": -0.38}, "agreement": "The slab's 3 methods with dispersion agree on the sign, and span 0.01 eV, or 3% of r²SCAN+rVV10's value. RPBE, without dispersion, has the same sign as r²SCAN+rVV10.", "zero_point_term_to_add_eV": {"r²SCAN+rVV10": 0.09}}, {"quantity": "reaction energy", "definition": "The energy of the products apart less that of the reactants apart. It's negative where the step releases energy. The surface after was relaxed from this path's end, and may not be in its lowest form.", "eV": {"r²SCAN+rVV10": -0.75, "CCSD(T) on a cluster": -0.66, "HSE06-D3(BJ)": -0.82, "rev-vdW-DF2": -0.91, "RPBE": -0.86, "ωB97M-V on a cluster": -0.7}, "agreement": "The slab's 3 methods with dispersion agree on the sign, and span 0.16 eV, or 21% of r²SCAN+rVV10's value. RPBE, without dispersion, has the same sign as r²SCAN+rVV10.", "zero_point_term_to_add_eV": {"r²SCAN+rVV10": 0.15}}, {"quantity": "reaction energy before anything leaves", "definition": "The energy of the path's end less that of the reactants apart.", "eV": {"r²SCAN+rVV10": -1.31, "CCSD(T) on a cluster": -1.19, "HSE06-D3(BJ)": -1.37, "rev-vdW-DF2": -1.44, "RPBE": -1.07, "ωB97M-V on a cluster": -1.23}, "agreement": "The slab's 3 methods with dispersion agree on the sign, and span 0.13 eV, or 10% of r²SCAN+rVV10's value. RPBE, without dispersion, has the same sign as r²SCAN+rVV10.", "zero_point_term_to_add_eV": {"r²SCAN+rVV10": 0.25}}, {"quantity": "desorption energy of what leaves", "definition": "The energy of the products apart less that of the path's end. It includes the surface's relaxation afterwards, and no barrier to it was searched for.", "eV": {"r²SCAN+rVV10": 0.56, "CCSD(T) on a cluster": 0.53, "HSE06-D3(BJ)": 0.55, "rev-vdW-DF2": 0.53, "RPBE": 0.21, "ωB97M-V on a cluster": 0.53}, "agreement": "The slab's 3 methods with dispersion agree on the sign, and span 0.03 eV, or 5% of r²SCAN+rVV10's value. RPBE, without dispersion, has the same sign as r²SCAN+rVV10.", "zero_point_term_to_add_eV": {"r²SCAN+rVV10": -0.1}}], "rate_constants": {"about": "log₁₀ of rates in s⁻¹ over one saddle at one site, by harmonic transition-state theory. Each takes its method's energies, and r²SCAN+rVV10's quantum vibrations of the atoms that the zero-point terms cover, with those under 50 cm⁻¹ raised to that. The spread is that of the methods with dispersion. It isn't the whole error, since tunnelling, other paths, anharmonic motion and the other atoms' entropy are left out. None is given where a barrier is too low for the theory, or from a molecule that the method binds by under 3kT. They haven't been checked against measurements, and aren't rates of growth or etching.", "tables": [{"of": "From the gas over the saddle. It's for a free site and an ideal gas at 1 Torr, and holds while adsorbed molecules mostly desorb again. None is given where they would mostly fill the site.", "rates": [{"celsius": 100, "log10_per_second": {"r²SCAN+rVV10": null, "CCSD(T) on a cluster": 2.2, "HSE06-D3(BJ)": null, "rev-vdW-DF2": null, "RPBE": 2.5, "ωB97M-V on a cluster": 3.3}}, {"celsius": 200, "log10_per_second": {"r²SCAN+rVV10": 4.9, "CCSD(T) on a cluster": 2.2, "HSE06-D3(BJ)": 4.6, "rev-vdW-DF2": null, "RPBE": 2.4, "ωB97M-V on a cluster": 3.0}}, {"celsius": 300, "log10_per_second": {"r²SCAN+rVV10": 4.4, "CCSD(T) on a cluster": 2.2, "HSE06-D3(BJ)": 4.2, "rev-vdW-DF2": null, "RPBE": 2.4, "ωB97M-V on a cluster": 2.9}}, {"celsius": 400, "log10_per_second": {"r²SCAN+rVV10": 4.1, "CCSD(T) on a cluster": 2.2, "HSE06-D3(BJ)": 3.9, "rev-vdW-DF2": 5.0, "RPBE": 2.4, "ωB97M-V on a cluster": 2.8}, "spread_in_decades": 2.8}]}, {"of": "From the path's start over the saddle. The molecule can desorb instead, so this doesn't rank gases by how readily they react. Another stretch of the step rises by more than this barrier, so the whole step can be slower.", "rates": [{"celsius": 100, "log10_per_second": {"r²SCAN+rVV10": 11.3, "CCSD(T) on a cluster": 8.5, "HSE06-D3(BJ)": 11.0, "rev-vdW-DF2": null, "RPBE": null, "ωB97M-V on a cluster": 9.1}}, {"celsius": 200, "log10_per_second": {"r²SCAN+rVV10": 11.4, "CCSD(T) on a cluster": 9.2, "HSE06-D3(BJ)": 11.2, "rev-vdW-DF2": null, "RPBE": null, "ωB97M-V on a cluster": 9.7}}, {"celsius": 300, "log10_per_second": {"r²SCAN+rVV10": 11.5, "CCSD(T) on a cluster": 9.6, "HSE06-D3(BJ)": 11.3, "rev-vdW-DF2": null, "RPBE": null, "ωB97M-V on a cluster": 10.0}}, {"celsius": 400, "log10_per_second": {"r²SCAN+rVV10": 11.6, "CCSD(T) on a cluster": 10.0, "HSE06-D3(BJ)": 11.4, "rev-vdW-DF2": null, "RPBE": null, "ωB97M-V on a cluster": 10.3}}]}, {"of": "Backwards from the path's end over the saddle. The molecule can desorb instead, so this doesn't rank gases by how readily they react.", "rates": [{"celsius": 100, "log10_per_second": {"r²SCAN+rVV10": 1.2, "CCSD(T) on a cluster": -0.7, "HSE06-D3(BJ)": 0.0, "rev-vdW-DF2": 0.9, "RPBE": 1.2, "ωB97M-V on a cluster": -0.1}, "spread_in_decades": 1.9}, {"celsius": 200, "log10_per_second": {"r²SCAN+rVV10": 3.5, "CCSD(T) on a cluster": 2.0, "HSE06-D3(BJ)": 2.5, "rev-vdW-DF2": 3.3, "RPBE": null, "ωB97M-V on a cluster": 2.4}, "spread_in_decades": 1.5}, {"celsius": 300, "log10_per_second": {"r²SCAN+rVV10": 5.0, "CCSD(T) on a cluster": 3.7, "HSE06-D3(BJ)": 4.2, "rev-vdW-DF2": 4.8, "RPBE": null, "ωB97M-V on a cluster": 4.1}, "spread_in_decades": 1.3}, {"celsius": 400, "log10_per_second": {"r²SCAN+rVV10": 6.0, "CCSD(T) on a cluster": 5.0, "HSE06-D3(BJ)": 5.4, "rev-vdW-DF2": 5.9, "RPBE": null, "ωB97M-V on a cluster": 5.3}, "spread_in_decades": 1.0}]}]}, "notes": ["A separate search over sites and conformers found no product of this equation alone that lies more than 0.05 eV below this path's.", "HSE06-D3(BJ)'s exact exchange is on VASP's coarser grid (PRECFOCK = Fast). "], "states": {"about": "All of these are r²SCAN+rVV10's, unless a key names another method. An atom's number is its place in the cell, and a bonded neighbour is any atom within about 1.3 times the sum of the covalent radii, which at a saddle can be a mere contact. Energies count from the surface before the step, with any arriving gas far away. An imaginary wavenumber is from DFT's curvature along a direction that the optimiser's model gave, so its size is roughly a lower limit. Stiff vibrations are the harmonic ones above 1300 cm⁻¹, of the atoms around the reacting bonds alone. An atom's moment is that within its Voronoi cell. A slab's gap and edges are those of the whole thin slab at its k-points, surface states and underside included, so they aren't the material's own. Where a molecule has no bound empty level, its LUMO is a state of its box. The dipole is the whole cell's, and is positive where its positive end is on top. Bader's charges are from VASP's smooth valence density, in basins that critic2 found, and in tests lay up to 0.23 e from those of our DFT code (about 6% of Si's, and 10% of H's). ", "in_order": [{"state": "the surface before the step", "is": "a minimum", "lengths_Å": {"Si112–H113": 1.48}, "stiff_vibrations_per_cm": [2220, 2230], "bonded_neighbours_Å": {"Si112": "H114 1.48, H113 1.48, O105 1.63, N117 1.75", "H113": "Si112 1.48"}, "bader_charges_e": {"Si112": 2.9, "H113": -0.65}, "gap_eV": {"r²SCAN+rVV10": 5.18, "HSE06-D3(BJ)": 6.03}, "band_edges_from_the_vacuum_eV": {"r²SCAN+rVV10": {"highest_filled": -6.23, "lowest_empty": -1.05}, "HSE06-D3(BJ)": {"highest_filled": -6.9, "lowest_empty": -0.88}}, "dipole_e_Å": 0.39}, {"state": "the arriving gas", "is": "a molecule of NH₂", "stiff_vibrations_per_cm": [1527, 3339, 3430], "bonded_neighbours_Å": {"N130": "H131 1.03, H132 1.03"}, "bader_charges_e": {"N130": -0.76}, "moments_muB": {"molecule": 1.0, "N130": 0.86}, "homo_lumo_gap_eV": {"r²SCAN+rVV10": 3.94, "HSE06-D3(BJ)": 5.16}}, {"state": "the path's start", "is": "a minimum", "energy_eV": -0.39, "lengths_Å": {"N130–H113": 2.44, "Si112–H113": 1.49}, "stiff_vibrations_per_cm": [1495, 2173, 2220, 3372, 3485], "bonded_neighbours_Å": {"Si112": "H114 1.48, H113 1.49, O105 1.62, N117 1.75", "H113": "Si112 1.49", "N130": "H132 1.02, H131 1.03"}, "bader_charges_e": {"Si112": 2.9, "H113": -0.64, "N130": -0.89, "sum over the atoms from the gas": 0.02}, "moments_muB": {"cell": 1.0, "N130": 0.83}, "gap_eV": {"r²SCAN+rVV10": 2.02, "HSE06-D3(BJ)": 3.07}, "dipole_e_Å": 0.75}, {"state": "the saddle", "is": "a saddle", "energy_eV": -0.31, "lengths_Å": {"N130–H113": 1.57, "Si112–H113": 1.58}, "angles_deg": {"Si112–H113–N130": 173}, "imaginary_wavenumber_per_cm": 408, "stiff_vibrations_per_cm": [1505, 2205, 3392, 3504], "bonded_neighbours_Å": {"Si112": "H114 1.48, H113 1.58, O105 1.61, N117 1.74", "H113": "Si112 1.58", "N130": "H132 1.02, H131 1.02"}, "bader_charges_e": {"Si112": 2.81, "H113": -0.43, "N130": -1.01}, "moments_muB": {"cell": 1.0, "N130": 0.59, "H113": 0.12, "Si112": 0.11}, "gap_eV": {"r²SCAN+rVV10": 2.26, "HSE06-D3(BJ)": 3.2}, "dipole_e_Å": 0.72}, {"state": "the path's end", "is": "a minimum", "energy_eV": -1.31, "lengths_Å": {"N130–H113": 1.02, "Si112–H113": 3.08}, "stiff_vibrations_per_cm": [1636, 1679, 2145, 3391, 3511, 3562], "bonded_neighbours_Å": {"Si112": "H114 1.49, O105 1.64, N117 1.75", "H113": "N130 1.02", "N130": "H132 1.01, H113 1.02, H131 1.02"}, "bader_charges_e": {"Si112": 2.18, "H113": 0.43, "N130": -1.3}, "moments_muB": {"cell": 1.0, "Si112": 0.61}, "gap_eV": {"r²SCAN+rVV10": 2.27, "HSE06-D3(BJ)": 2.85}, "dipole_e_Å": 0.66}, {"state": "the surface after the step", "is": "a minimum", "stiff_vibrations_per_cm": [2127], "bonded_neighbours_Å": {"Si112": "H114 1.50, O105 1.64, N117 1.75"}, "bader_charges_e": {"Si112": 2.18}, "moments_muB": {"cell": 1.0, "Si112": 0.66}, "gap_eV": {"r²SCAN+rVV10": 2.31, "HSE06-D3(BJ)": 2.91}, "band_edges_from_the_vacuum_eV": {"r²SCAN+rVV10": {"highest_filled": -4.87, "lowest_empty": -2.56}, "HSE06-D3(BJ)": {"highest_filled": -5.33, "lowest_empty": -2.42}}, "dipole_e_Å": 0.36}, {"state": "the leaving gas", "is": "a molecule of NH₃", "lengths_Å": {"N130–H113": 1.01}, "stiff_vibrations_per_cm": [1661, 1665, 3448, 3569, 3572], "bonded_neighbours_Å": {"H113": "N130 1.01", "N130": "H113 1.01, H131 1.01, H132 1.01"}, "bader_charges_e": {"H113": 0.41, "N130": -1.22}, "homo_lumo_gap_eV": {"r²SCAN+rVV10": 6.2, "HSE06-D3(BJ)": 6.75}}]}, "structures": {"about": "Positions in Å of the reacting groups and the atoms that hold them, with the vacuum along +z. The slab is periodic in its plane, so two bonded atoms may be printed a cell apart. The minima and saddles are r²SCAN+rVV10's.", "the path's start": "O105 4.85 11.58 14.23; Si112 4.43 11.15 15.74; H113 5.29 10.01 16.15; H114 4.63 12.32 16.62; N117 2.76 10.67 15.89; N130 6.41 7.85 16.03; H131 7.32 8.32 15.94; H132 6.28 7.63 17.03", "the saddle": "O105 4.87 11.60 14.24; Si112 4.50 11.04 15.71; H113 5.39 9.76 15.95; H114 4.83 12.10 16.70; N117 2.83 10.61 15.91; N130 6.27 8.45 15.98; H131 7.19 8.89 15.85; H132 6.17 8.26 16.98", "the path's end": "O105 4.85 11.63 14.27; Si112 4.17 11.99 15.71; H113 6.23 9.73 16.10; H114 3.73 13.41 15.76; N117 2.71 11.05 15.94; N130 6.41 8.77 15.83; H131 7.36 8.71 15.48; H132 6.34 8.19 16.66"}, "notes_on_the_results": {"doubts": ["The radical takes a hydrogen bond from a surface OH at the path's start and at its top saddle. "]}, "run_times": ["search for the lowest product with the learned potential PET-MAD and D3(BJ), 2 runs (132 to 145 atoms): 626 to 1,107 s each on 16 vCPUs (AMD EPYC).", "first guesses at the step's saddles with the learned potential PET-MAD and D3(BJ) (145 atoms): 713 s on 16 vCPUs (AMD EPYC).", "relaxations with a learned potential, and not DFT (129 atoms): 60 s on one shared H100.", "checks of the proposed structures with the learned potential PET-MAD and D3(BJ) (145 atoms): 115 s on 8 vCPUs (AMD EPYC).", "single points of a molecule or a capped cluster in HSE06-D3(BJ), ωB97M-V, r²SCAN+rVV10, in a triple-zeta basis, in PySCF, 7 runs (3 to 11 atoms): 11 to 113 s each on 8 vCPUs (AMD EPYC, Intel Xeon).", "CCSD(T) of a molecule or a capped cluster in a triple-zeta basis, with MP2 in a quadruple-zeta one, in PySCF, 4 runs (3 to 8 atoms): 7 to 52 s each on 8 vCPUs (AMD EPYC, Intel Xeon).", "CCSD(T) of a molecule or a capped cluster in a triple-zeta basis, with MP2 in a quadruple-zeta one, in PySCF, 3 runs (11 atoms): 108 to 145 s each on 16 vCPUs (AMD EPYC, Intel Xeon)."]}